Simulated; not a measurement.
{"formula": "MnNi9Sn2", "space_group": "P4/mmm", "property": "Mössbauer parameters", "of": {"nucleus": "119Sn"}, "method": {"name": "r²SCAN", "program": "dft", "known_error": "In our tests its isomer shifts missed 27 measured ones by 0.12 mm/s on average, and its splittings were typically a quarter off, and too large for tin(II)."}, "notes": ["The parameters are for atoms at rest. Velocities are for the γ ray of 23.87 keV. The splitting has the sign of eQVzz, for the excited level's tabulated quadrupole moment Q of −132 mb (Stone, IAEA, INDC(NDS)-0833, 2021).", "The hyperfine field rests on the calculated magnetic order, leaves out its orbital and dipolar parts, and isn't given as a value. At Sb in Pd₂MnSb it was 15% too large (Phys. Rev. C 13, OSTI 7362589).", "The isomer shift is against CaSnO₃ or SnO₂, from the density at the nucleus by a straight line that is fitted to the measured shifts of 27 sites. How well it ranks similar crystals hasn't been tested.", "Spin–orbit coupling is left out, which can move the gradients at and beside Sn. In our tests it moved some heavy elements' by next to nothing, and Bi's in Bi₂Se₃ by over half.", "The gradients are those of the magnetic state, whose order, uneven filling of the orbitals or slight distortion can give a site a gradient or an asymmetry that the structure's symmetry forbids.", "The remaining notes are on the crystal's structure and ground state.", "r²SCAN can give a metal moments that are too large, or that the real one lacks, and can choose the wrong order."], "caution": "The crystal's structure or ground state is in some doubt; see the notes after the results.", "structure": {"cell": {"a": 3.656, "c": 10.89}, "sites": [["Mn", "1a", 0, 0, 0], ["Ni", "1c", 0.5, 0.5, 0], ["Ni", "2e", 0, 0.5, 0.5], ["Ni", "2h", 0.5, 0.5, 0.331], ["Ni", "4i", 0, 0.5, 0.1564], ["Sn", "2g", 0, 0, 0.3274]], "relaxed_in": "r²SCAN", "starting_structure": "a calculated one from the Alexandria database"}, "values": {"sites": {"Sn": {"isomer_shift_mm_per_s": 1.39, "quadrupole_splitting_mm_per_s": -0.07, "Vzz_1e21_V_per_m2": 0.8, "asymmetry": 0, "Vzz_axis": "along c", "contact_hyperfine_field_T": null}}}, "ground_state": {"method": "r²SCAN", "program": "dft", "energy_above_hull_meV_per_atom": 22, "magnetic_order": "ferromagnetic", "kind_of_order_is_decided_in_this_method": false}, "notes_on_the_results": {"notes": ["At Sn the calculation gives a contact hyperfine field of −5.7 T, counted as positive along the crystal's net spin moment.", "By Löwdin's projections, Sn's valence shell holds 1.47 s and 3.10 p electrons, of which the p orbital along the axis of Vzz holds 1.05 electrons, and the two across it 1.03 each on average. These counts move charge from anions to cations, so they compare only between sites with like neighbours, and to about 0.03 electron. In our tests an imbalance of under 0.2 electron followed the gradient poorly. In a few test crystals an s electron was worth about +3.6 mm/s of shift, and a p electron −0.4.", "The remaining notes are on the crystal's structure and ground state.", "The magnetic order is undecided, since the lowest states are too close to rank with confidence."]}, "run_times": {"this_property": ["r²SCAN single point with electric field gradients, 2 runs (12 atoms, spin-polarised): 41 s (588 k-points) and 81 s (1,296 k-points) on 16 vCPUs (AMD EPYC).", "r²SCAN single point (12 atoms, 784 k-points, spin-polarised): 72 s on 16 vCPUs (AMD EPYC).", "Together these used 52 vCPU-minutes."]}}